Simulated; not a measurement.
{"formula": "BaMgZn3", "space_group": "P4_2/mmc", "property": "optical response and colour of a metal", "method": {"name": "r²SCAN", "program": "dft", "known_error": "In our tests on 21 metals, its reflectance near 633 nm missed the measured one by 4 percentage points in the median, but by 19 to 28 in copper, TiN and AuAl₂, and in an earlier test by 38 in VN."}, "notes": ["The spectrum is that of independent particles, without local fields or spin–orbit coupling. The free electrons' damping isn't calculated, but taken as 0.1 eV. The transitions between bands are smeared by 0.1 eV, and their lifetimes, which would smooth peaks and dips, are left out.", "A reflectance is a flat surface's at normal incidence, and the colour is that of its mirror reflection in daylight. They and ε are means over polarisations. The film is free-standing and has that mean ε, and the sunlight is AM1.5G. The sphere is far smaller than the wavelength, and a value for a range is a mean over photon energy. The dip is the lowest clear local minimum from 390 to 750 nm, and its place is only rough.", "The lowest plasmon is taken as the first energy at which ε₁ rises through zero with an ε₂ under 2, or under 5 if that zero is sharp. The strongest peak of energy loss can lie far higher. Over 8 eV ε₁ often grazes zero, so the plasmon can be many eV wide, and another zero could have counted. Its energy hasn't been tested against measurement."], "structure": {"cell": {"a": 4.56, "c": 11.427}, "sites": [["Ba", "2e", 0, 0, 0.25], ["Mg", "2c", 0, 0.5, 0], ["Zn", "2d", 0, 0.5, 0.5], ["Zn", "4h", 0.5, 0.5, 0.1289]], "relaxed_in": "r²SCAN", "starting_structure": "a calculated one from the Alexandria database"}, "values": {"unscreened_plasma_energy_of_free_electrons_eV": 4.52, "least_unscreened_plasma_energy_over_polarisations_eV": 4.37, "polarisation_of_plasmon_and_onset": "none, as they are those of the mean ε", "lowest_plasmon_eV": 10.24, "interband_onset_eV": null, "reflectance_percent": {"450 nm": 62, "550 nm": 62, "633 nm": 59, "650 nm": 59}, "permittivity_at_633_nm": {"ε1": -6.8, "ε2": 19}, "dip_in_reflectance": {"wavelength_nm": 740, "reflectance_percent": 58}, "interband_ε2": {"0.5 eV": 91, "0.75 eV": 35, "1 eV": 25, "1.25 eV": 22, "1.5 eV": 16, "2 eV": 18, "3 eV": 8.1, "5 eV": 3.6}, "plasmonic_quality_−ε1/ε2_at_633_nm": 0.36, "colour_CIELAB": {"L*": 83, "a*": -2, "b*": -1, "C*": 2}, "sunlight_absorbed_by_an_opaque_piece_percent": 34, "daylight_through_a_10_nm_film_percent": 25, "width_of_hyperbolic_range_eV": 0.0, "absorption_of_a_small_sphere_in_water_um2_per_um3": {"400 to 700 nm": 19, "700 to 1350 nm": 6.2}, "mean_interband_ε2_from_800_to_2500_nm": 32}, "ground_state": {"method": "r²SCAN", "program": "dft", "energy_above_hull_meV_per_atom": 64, "magnetic_order": "none"}, "notes_on_the_results": {"notes": ["The free electrons' plasma energy is 4.52 eV (4.6 across c and 4.4 along c). With the transitions between bands, the lowest plasmon lies at 10.24 eV, where the mean ε₁ rises through zero and ε₂, with the free electrons' part, is 0.52.", "The mean ε₂ of the transitions between bands is already over 1 at 0.3 eV, the lowest energy that is looked at, so no onset is given. A clear window, in which it stays under 1 just above the plasmon, is looked for only where the plasmon lies under 5 eV.", "At 633 nm, by axis, ε is −4.1 + 15i across c and −12 + 26i along c. Depending on the polarisation, it reflects 55% across c and 67% along c, a contrast of 12 points.", "The absorption of a small sphere of it in water has no strong, clear peak between 0.5 and 5 eV, but rises to 147 μm² per μm³ by 5 eV. The sphere's plasmon needs ε₁ near −3.5 and a small ε₂."]}, "run_times": {"this_property": ["r²SCAN single point with independent-particle optics (10 atoms, 256 k-points, 128-point k-mesh for the optics, 137 bands, k·p interpolation between the k-points): 85 s on 4 vCPUs (AMD EPYC)."]}}